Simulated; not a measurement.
{"formula": "LaNi5", "space_group": "P6/mmm", "property": "the elastic constants, and the bulk, shear and Young's moduli", "method": {"name": "small strains, starting from the crystal as relaxed in vdW-DF3-opt2", "program": "VASP 6.6.1", "run_in": "vdW-DF3-opt2", "as_run": ["VASP strained the relaxed crystal, in vdW-DF3-opt2."], "in_general": "The cell is strained slightly along each independent direction, its atoms are relaxed, and the elastic constants are read from the stresses, in the ground state's own method and magnetic order. The moduli are Hill's means for a dense polycrystal at 0 K. They say how a perfect crystal gives at first, and nothing of when it yields or breaks. Our DFT code, VASP or ABINIT gives the forces and stresses, and our own scripts fit the constants to them. Outside our DFT code they also relax the atoms, and they correct VASP's stress for its cutoff."}, "notes": ["VASP strained the relaxed crystal, in vdW-DF3-opt2."], "values": {"bulk_modulus_in_GPa": 146, "shear_modulus_in_GPa": 61, "Young's_modulus_in_GPa": 160}, "structure": {"cell": {"a": 4.96, "c": 3.95}, "sites": [["La", "1a", 0, 0, 0], ["Ni", "2c", "1/3", "2/3", 0], ["Ni", "3g", 0.5, 0, 0.5]], "relaxed_in": "vdW-DF3-opt2", "starting_structure": "a measured one from the Crystallography Open Database"}, "notes_on_the_results": {"notes": ["Elastic constants in GPa (atoms relaxed under strains of about 2%, x along a and y in the plane of a and b): C₁₁ = 215, C₁₂ = 116, C₁₃ = 95.9, C₃₃ = 268, C₄₄ = 64.7.", "A polycrystal, by Hill's mean: bulk modulus 146 GPa, shear modulus 60.8 GPa, Young's modulus 160 GPa, Poisson's ratio 0.32."]}, "run_times": {"this_calculation": ["The learned potential PET-OMat, finite-difference Hessian to precondition DFT's relaxation, 5 runs (6 atoms): 1 to 12 s each on 4 vCPUs (AMD EPYC), summing to 27 s.", "VASP, vdW-DF3-opt2 relaxation in a fixed cell for the elastic constants, 5 runs (6 atoms, 3,332 k-points, spin-polarised): from 9.0 min (1 step) to 2.5 h (2 steps) on 16 vCPUs (AMD EPYC), summing to 5.4 h.", "Together these used 86 vCPU-hours."]}}